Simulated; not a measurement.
{"formula": "Sr2Pa(SH)S4", "space_group": "Cmc2_1", "property": "refractive index and optical absorption", "method": {"name": "r²SCAN by independent particles, moved to HSE06's gap, without excitons, local fields, phonons or spin–orbit coupling", "program": "dft", "known_error": "In our tests on 54 crystals with direct gaps over 1.2 eV, it missed the refractive index measured below the gap by 3% on average, while Abbe numbers were about a quarter too high, and absorption near the edge was often only half the measured."}, "notes": ["If p, d or f levels of Pa form a band edge, spin–orbit coupling mixes them, which can brighten a weak or forbidden transition, though not one that parity forbids, and can shrink the spread between polarisations. r²SCAN misplaces the f levels of Pa, so the transitions from or to them are unreliable.", "The onsets share the error of HSE06's gap. In our three tests on gaps that end in an empty f level, HSE06 without spin–orbit coupling lay 0 to 1.1 eV above the measured optical gap.", "Coordinates of k are in the reciprocal axes of the conventional cell.", "The remaining notes are on the crystal's structure and ground state.", "Few compounds of Pa have been made, so a missing competing phase is likelier than usual.", "The gap in r²SCAN is typically 20 to 30% too narrow, by our tests.", "With spin–orbit coupling a gap in r²SCAN is usually too narrow, so it needn't be nearer the real one than the gap without."], "values": {"refractive_index_at_long_wavelengths": 2.34, "electronic_permittivity": 5.46, "refractive_index_at_589_nm": 2.51, "refractive_index_at_589_nm_by_polarisation": {"along a": 2.56, "along b": 2.59, "along c": 2.38}, "birefringence_at_long_wavelengths": 0.167, "birefringence_at_589_nm": 0.215, "abbe_number": null, "onset_of_direct_absorption_at_1_per_μm_eV": 2.66, "onset_above_band_gap_eV": 0.19, "onset_of_direct_absorption_at_10_per_μm_eV": 3.02, "direct_absorption_at_589_nm_per_μm": 0, "efficiency_of_an_ideal_solar_cell_0.5_μm_thick_by_direct_absorption_percent": 9.4}, "structure": {"cell": {"a": 4.117, "b": 17.076, "c": 12.152}, "sites": [["Sr", "4a", 0, 0.1068, 0], ["Sr", "4a", 0, 0.1245, 0.3579], ["Pa", "4a", 0, 0.1955, 0.664], ["H", "4a", 0, 0.4728, 0.2934], ["S", "4a", 0, 0.0538, 0.6276], ["S", "4a", 0, 0.2891, 0.0178], ["S", "4a", 0, 0.3059, 0.3093], ["S", "4a", 0, 0.3507, 0.6739], ["S", "4a", 0, 0.4992, 0.8974]], "relaxed_in": "r²SCAN", "starting_structure": "a calculated one from the Alexandria database"}, "ground_state": {"method": "r²SCAN", "program": "dft", "energy_above_hull_meV_per_atom": 0, "magnetic_order": "none"}, "notes_on_the_results": {"notes": ["Every transition is moved up by 0.64 eV, which makes the least direct gap 2.52 eV, as in HSE06. The band gap in HSE06 is 2.47 eV, and without phonons nothing is absorbed between the two.", "The transition across r²SCAN's least direct gap, at the zone-boundary point k = (0, 1, 0), is weak: its Kane energy 2|p|²/m is 0.01 eV, as a mean over polarisations (0.04 along a, 0.00 along b and 0.00 along c). The first transition at that point whose mean Kane energy is 1 eV or more lies 1.85 eV higher.", "Some polarisation reaches 1 per μm at 2.58 eV, and at 2.72 eV all of them do, a spread of 0.13 eV. By axis, it is first reached at 2.58 eV along a, 2.67 eV along b and 2.72 eV along c.", "Up to 10 eV, the mean ε₂, smoothed by 0.1 eV, has peaks of 4.5 at 3.8 eV, 5.3 at 5.6 eV and 6.7 at 7.8 eV.", "The mean index rises by 0.2097 from 656 to 486 nm, for an Abbe number of 7.2, which doesn't count, since the crystal absorbs at or near those wavelengths.", "Sunlight (AM1.5G) offers 6.6 mA/cm² above the band gap of 2.47 eV, of which a film 500 nm thick on a mirror, with no reflection at its front, absorbs 4.7 by direct transitions. With only the radiative loss of a perfect absorber with that gap, a film's efficiency would be 9.4%.", "Spin–orbit coupling, which is left out, narrows the band gap by 0.05 eV, but hardly changes the least direct one."]}, "run_times": {"this_property": ["HSE06 single point with band energies (18 atoms, 24 k-points, bands at 5 k-points): 3.6 min on 16 vCPUs (Intel Xeon).", "r²SCAN single point with independent-particle optics (18 atoms, 81 k-points, 187 bands, k·p interpolation between the k-points): 2.9 min on 4 vCPUs (Intel Xeon).", "r²SCAN single point with independent-particle optics (18 atoms, 81 k-points, 1 k-point for the optics, 75 empty bands): 85 s on 4 vCPUs (Intel Xeon).", "Together these used 74 vCPU-minutes."]}}